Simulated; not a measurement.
{"formula": "Ca6PbO8", "space_group": "Fm-3m", "property": "refractive index and optical absorption", "method": {"name": "r²SCAN by independent particles, moved to HSE06's gap, without excitons, local fields, phonons or spin–orbit coupling", "program": "dft", "known_error": "In our tests on 54 crystals with direct gaps over 1.2 eV, it missed the refractive index measured below the gap by 3% on average, while Abbe numbers were about a quarter too high, and absorption near the edge was often only half the measured."}, "notes": ["If p, d or f levels of Pb form a band edge, spin–orbit coupling mixes them, which can brighten a weak or forbidden transition, though not one that parity forbids.", "The onsets share the error of HSE06's gap. In our tests on 150 semiconductors to which it gave 1 to 4 eV, HSE06 missed the measured gap by 0.3 eV on average, and was up to about 1 eV too narrow in ionic ones.", "The remaining notes are on the crystal's structure and ground state.", "The gap in r²SCAN is typically 20 to 30% too narrow, by our tests."], "structure": {"cell": {"a": 9.59}, "sites": [["Ca", "24d", 0, 0.25, 0.25], ["Pb", "4a", 0, 0, 0], ["O", "8c", 0.25, 0.25, 0.25], ["O", "24e", 0.2293, 0, 0]], "relaxed_in": "r²SCAN", "starting_structure": "a calculated one from the Alexandria database"}, "values": {"refractive_index_at_long_wavelengths": 1.87, "electronic_permittivity": 3.51, "refractive_index_at_589_nm": 1.92, "abbe_number": 26, "onset_of_direct_absorption_at_1_per_μm_eV": 3.63, "onset_above_band_gap_eV": 0.28, "onset_of_direct_absorption_at_10_per_μm_eV": 4.56, "direct_absorption_at_589_nm_per_μm": 0, "efficiency_of_an_ideal_solar_cell_0.5_μm_thick_by_direct_absorption_percent": 0.7}, "ground_state": {"method": "r²SCAN", "program": "dft", "energy_above_hull_meV_per_atom": 25, "magnetic_order": "none"}, "notes_on_the_results": {"notes": ["Every transition is moved up by 0.88 eV, which makes the least direct gap 3.45 eV, as in HSE06. The band gap in HSE06 is 3.35 eV, and without phonons nothing is absorbed between the two.", "The transition across r²SCAN's least direct gap, at Γ, is forbidden or nearly so: its Kane energy 2|p|²/m is under 0.01 eV. The first transition at that point whose mean Kane energy is 1 eV or more lies 0.15 eV higher.", "Up to 10 eV, the mean ε₂, smoothed by 0.1 eV, has peaks of 2.0 at 5.3 eV, 3.1 at 7.5 eV, 4.1 at 8.2 eV and 4.2 at 8.9 eV."]}, "run_times": {"this_property": ["HSE06 single point (15 atoms, 4×4×4 k-mesh): 16 s on 16 vCPUs (Intel Xeon).", "r²SCAN single point with independent-particle optics (15 atoms, 4×4×4 k-mesh, 138 bands, k·p interpolation between the k-points): 35 s on 4 vCPUs (Intel Xeon).", "r²SCAN single point with independent-particle optics (15 atoms, 4×4×4 k-mesh, 1 k-point for the optics, 55 empty bands): 9 s on 4 vCPUs (Intel Xeon).", "Together these used 7.2 vCPU-minutes."]}}